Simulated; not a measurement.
{"formula": "C17H18N4S", "space_group": "P-1", "property": "band gap", "method": {"name": "HSE06, without phonons or spin–orbit coupling, but for the values that name the coupling", "program": "dft", "known_error": ""}, "notes": ["HSE06's band edges were sought on its k-mesh, at points where the ground state's bands lie at or near their edges, and where its own levels pointed to a narrower gap. So a place that symmetry doesn't fix is usually taken from those bands, and is only rough.", "Coordinates of k are in the reciprocal axes of the conventional cell."], "values": {"band_gap_eV": 3.22, "gap_type": "indirect", "valence_top_at": "Γ", "conduction_bottom_at": "near k = (−0.23, 0.41, 0.46)", "least_direct_gap_eV": 3.27, "least_direct_gap_at": "near k = (−0.24, 0.38, 0.46)", "band_gap_with_spin_orbit_eV": 3.22}, "structure": {"cell": {"a": 7.233, "b": 8.432, "c": 12.941, "alpha": 78.06, "beta": 80.36, "gamma": 88.03}, "sites": [["C", "2i", 0.0014, 0.4674, 0.1646], ["C", "2i", 0.0275, 0.4153, 0.3516], ["C", "2i", 0.0217, 0.4823, 0.7384], ["C", "2i", 0.0751, 0.3143, 0.158], ["C", "2i", 0.1018, 0.2612, 0.3461], ["C", "2i", 0.1288, 0.2131, 0.5443], ["C", "2i", 0.125, 0.2121, 0.2473], ["C", "2i", 0.1588, 0.1547, 0.441], ["C", "2i", 0.26, 0.9751, 0.0146], ["C", "2i", 0.2691, 0.8075, 0.0437], ["C", "2i", 0.3099, 0.0509, 0.9077], ["C", "2i", 0.3242, 0.7156, 0.9661], ["C", "2i", 0.3668, 0.9601, 0.8302], ["C", "2i", 0.3718, 0.7902, 0.8581], ["C", "2i", 0.3699, 0.7723, 0.5024], ["C", "2i", 0.4165, 0.6944, 0.7741], ["C", "2i", 0.4835, 0.5233, 0.7974], ["H", "2i", -0.0087, 0.5433, 0.5736], ["H", "2i", -0.0172, 0.2498, 0.5642], ["H", "2i", 0.0375, 0.4529, 0.9057], ["H", "2i", 0.0779, 0.363, 0.7324], ["H", "2i", 0.0907, 0.2742, 0.0825], ["H", "2i", 0.1587, 0.1226, 0.6128], ["H", "2i", 0.1837, 0.0932, 0.243], ["H", "2i", 0.2183, 0.3183, 0.5374], ["H", "2i", 0.2189, 0.0457, 0.0756], ["H", "2i", 0.2336, 0.7479, 0.1271], ["H", "2i", 0.2849, 0.9478, 0.5822], ["H", "2i", 0.3091, 0.1822, 0.8847], ["H", "2i", 0.3242, 0.5846, 0.9902], ["H", "2i", 0.3717, 0.4852, 0.2426], ["H", "2i", 0.4124, 0.0202, 0.7477], ["H", "2i", 0.3987, 0.4443, 0.7669], ["H", "2i", 0.4733, 0.5774, 0.5992], ["H", "2i", 0.4803, 0.4764, 0.8824], ["N", "2i", 0.2344, 0.0187, 0.4252], ["N", "2i", 0.2933, 0.919, 0.5087], ["N", "2i", 0.3888, 0.7688, 0.6803], ["N", "2i", 0.4228, 0.6936, 0.596], ["S", "2i", 0.3968, 0.6903, 0.3934]], "relaxed_in": "r²SCAN+rVV10", "starting_structure": "a measured one from the Crystallography Open Database"}, "ground_state": {"method": "r²SCAN+rVV10", "program": "dft", "energy_above_hull_meV_per_atom": 217, "band_gap_eV": 2.5, "magnetic_order": "none"}, "notes_on_the_results": {"notes": ["Spin–orbit coupling doesn't change the gap in r²SCAN on this structure, and so is taken not to change HSE06's.", "The remaining notes are on the crystal's structure and ground state.", "Its volume ends 8% smaller than in the measured structure from which it began. The calculation leaves out thermal and zero-point expansion."]}, "run_times": {"this_property": ["HSE06 single point with band energies (80 atoms, 12 k-points, bands at 8 k-points): 39 s on 32 vCPUs (Intel Xeon).", "r²SCAN single point, 2 runs (80 atoms): 17 s (18 k-points) and 41 s (60 k-points) on 16 vCPUs (Intel Xeon).", "r²SCAN single point with band energies, 3 runs (80 atoms, 18 k-points): from 37 s (bands at 30 k-points) to 38 s (bands at 32 k-points) on 16 vCPUs (Intel Xeon), summing to 1.9 min.", "r²SCAN+SOC single point with band energies (80 atoms, 18 k-points, with a search for the band edges over many further k-points): 57 s on 16 vCPUs (Intel Xeon).", "Together these used 82 vCPU-minutes.", "Of these, the runs added for a study of the band edges with spin–orbit coupling (methods run: r²SCAN, r²SCAN+SOC) used 61 vCPU-minutes.", "A calculation may also rest on runs that weren't added for it."]}}